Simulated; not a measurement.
{"formula": "Rb4B9S9", "space_group": "P-1", "property": "electric field gradients and quadrupole couplings", "method": {"name": "r²SCAN", "program": "dft", "known_error": "In our tests on 74 crystals, 83 quadrupole couplings of various elements lay typically 10% from the measured ones, and within 25% four times in five, though small ones can be far off."}, "notes": ["The gradients are for atoms at rest. Vzz is the tensor's principal value of largest size. A coupling is the size of eQVzz/h, for the isotope's tabulated quadrupole moment Q (Stone, IAEA, INDC(NDS)-0833, 2021). A site's number counts its element's sites in the structure's order.", "The remaining notes are on the crystal's structure and ground state.", "The gap in r²SCAN is typically 20 to 30% too narrow, by our tests."], "caution": "Some of these results are doubtful; see the notes after them.", "values": {"sites": {"Rb1": {"Vzz_1e21_V_per_m2": -2.62, "asymmetry": 0.55, "isotope": "87Rb", "quadrupole_coupling_size_MHz": 8.44, "highest_NQR_line_MHz": 4.43}, "Rb2": {"Vzz_1e21_V_per_m2": 3.2, "asymmetry": 0.19, "isotope": "87Rb", "quadrupole_coupling_size_MHz": 10.3, "highest_NQR_line_MHz": 5.2}, "Rb3": {"Vzz_1e21_V_per_m2": -4.51, "asymmetry": 0.66, "isotope": "87Rb", "quadrupole_coupling_size_MHz": 14.5, "highest_NQR_line_MHz": 7.79}, "Rb4": {"Vzz_1e21_V_per_m2": -3.43, "asymmetry": 0.88, "isotope": "87Rb", "quadrupole_coupling_size_MHz": 11.1, "highest_NQR_line_MHz": 6.22}, "B1": {"Vzz_1e21_V_per_m2": 2.09, "asymmetry": 0.61, "Vzz_axis": "at 90° to its shortest bond (to S)", "isotope": "11B", "quadrupole_coupling_size_MHz": 2.05, "highest_NQR_line_MHz": 1.09}, "B2": {"Vzz_1e21_V_per_m2": 2.14, "asymmetry": 0.59, "Vzz_axis": "at 90° to its shortest bond (to S)", "isotope": "11B", "quadrupole_coupling_size_MHz": 2.1, "highest_NQR_line_MHz": 1.11}, "B3": {"Vzz_1e21_V_per_m2": 0.26, "asymmetry": 0.82, "Vzz_axis": "at 54° to its shortest bond (to B)", "isotope": "11B", "quadrupole_coupling_size_MHz": 0.258, "highest_NQR_line_MHz": 0.143}, "B4": {"Vzz_1e21_V_per_m2": 0.29, "asymmetry": 0.82, "Vzz_axis": "at 54° to its shortest bond (to B)", "isotope": "11B", "quadrupole_coupling_size_MHz": 0.286, "highest_NQR_line_MHz": 0.158}, "B5": {"Vzz_1e21_V_per_m2": 0.29, "asymmetry": 0.39, "Vzz_axis": "at 56° to its shortest bond (to B)", "isotope": "11B", "quadrupole_coupling_size_MHz": 0.285, "highest_NQR_line_MHz": 0.146}, "B6": {"Vzz_1e21_V_per_m2": 2.12, "asymmetry": 0.67, "Vzz_axis": "at 88° to its shortest bond (to S)", "isotope": "11B", "quadrupole_coupling_size_MHz": 2.08, "highest_NQR_line_MHz": 1.12}, "B7": {"Vzz_1e21_V_per_m2": 0.25, "asymmetry": 0.71, "Vzz_axis": "at 52° to its shortest bond (to B)", "isotope": "11B", "quadrupole_coupling_size_MHz": 0.242, "highest_NQR_line_MHz": 0.131}, "B8": {"Vzz_1e21_V_per_m2": 0.26, "asymmetry": 0.35, "Vzz_axis": "at 54° to its shortest bond (to B)", "isotope": "11B", "quadrupole_coupling_size_MHz": 0.256, "highest_NQR_line_MHz": 0.13}, "B9": {"Vzz_1e21_V_per_m2": 0.29, "asymmetry": 0.75, "Vzz_axis": "along c", "isotope": "11B", "quadrupole_coupling_size_MHz": 0.286, "highest_NQR_line_MHz": 0.156}, "S1": {"Vzz_1e21_V_per_m2": -9.41, "asymmetry": 0.84, "isotope": "33S", "quadrupole_coupling_size_MHz": 15.8, "highest_NQR_line_MHz": 8.78}, "S2": {"Vzz_1e21_V_per_m2": -9.48, "asymmetry": 0.79, "isotope": "33S", "quadrupole_coupling_size_MHz": 15.9, "highest_NQR_line_MHz": 8.74}, "S3": {"Vzz_1e21_V_per_m2": 11.7, "asymmetry": 0.76, "isotope": "33S", "quadrupole_coupling_size_MHz": 19.7, "highest_NQR_line_MHz": 10.8}, "S4": {"Vzz_1e21_V_per_m2": 11.7, "asymmetry": 0.8, "isotope": "33S", "quadrupole_coupling_size_MHz": 19.6, "highest_NQR_line_MHz": 10.8}, "S5": {"Vzz_1e21_V_per_m2": 12.1, "asymmetry": 0.82, "isotope": "33S", "quadrupole_coupling_size_MHz": 20.3, "highest_NQR_line_MHz": 11.2}, "S6": {"Vzz_1e21_V_per_m2": 11.8, "asymmetry": 0.79, "isotope": "33S", "quadrupole_coupling_size_MHz": 19.9, "highest_NQR_line_MHz": 10.9}, "S7": {"Vzz_1e21_V_per_m2": -9.9, "asymmetry": 0.6, "isotope": "33S", "quadrupole_coupling_size_MHz": 16.6, "highest_NQR_line_MHz": 8.79}, "S8": {"Vzz_1e21_V_per_m2": 11.8, "asymmetry": 0.84, "isotope": "33S", "quadrupole_coupling_size_MHz": 19.9, "highest_NQR_line_MHz": 11.0}, "S9": {"Vzz_1e21_V_per_m2": 11.6, "asymmetry": 0.87, "isotope": "33S", "quadrupole_coupling_size_MHz": 19.4, "highest_NQR_line_MHz": 10.9}}}, "structure": {"cell": {"a": 10.089, "b": 10.194, "c": 10.687, "alpha": 91.57, "beta": 104.69, "gamma": 109.38}, "sites": [["Rb", "2i", 0.1144, 0.376, 0.1305], ["Rb", "2i", 0.1446, 0.007, 0.3728], ["Rb", "2i", 0.253, 0.6226, 0.4716], ["Rb", "2i", 0.3188, 0.3808, 0.7529], ["B", "2i", 0.135, 0.8179, 0.6862], ["B", "2i", 0.1675, 0.763, 0.1444], ["B", "2i", 0.3315, 0.9667, 0.0179], ["B", "2i", 0.368, 0.8558, 0.9122], ["B", "2i", 0.373, 0.0245, 0.8721], ["B", "2i", 0.4253, 0.2609, 0.2532], ["B", "2i", 0.438, 0.8636, 0.0839], ["B", "2i", 0.4503, 0.1416, 0.0211], ["B", "2i", 0.4902, 0.041, 0.1489], ["S", "2i", 0.0171, 0.2604, 0.4508], ["S", "2i", 0.0231, 0.6593, 0.2033], ["S", "2i", 0.1514, 0.9105, 0.0534], ["S", "2i", 0.2152, 0.7121, 0.7982], ["S", "2i", 0.2209, 0.0121, 0.7246], ["S", "2i", 0.3394, 0.7246, 0.1707], ["S", "2i", 0.4038, 0.3754, 0.3661], ["S", "2i", 0.4057, 0.2915, 0.0794], ["S", "2i", 0.4738, 0.1076, 0.3053]], "relaxed_in": "r²SCAN", "starting_structure": "a measured one from the Crystallography Open Database"}, "ground_state": {"method": "r²SCAN", "program": "dft", "energy_above_hull_meV_per_atom": 0, "magnetic_order": "none"}, "notes_on_the_results": {"notes": ["By Löwdin's projections, B1's p orbital along the axis of Vzz holds 0.69 electrons, and the two across it 0.82 each on average; B2's p orbital along the axis of Vzz holds 0.69 electrons, and the two across it 0.82 each on average; B6's p orbital along the axis of Vzz holds 0.69 electrons, and the two across it 0.82 each on average. These counts move charge from anions to cations, so they compare only between sites with like neighbours, and to about 0.03 electron. In our tests an imbalance of under 0.2 electron followed the gradient poorly.", "Where the asymmetry is near 1, Vzz's sign and axis say little."]}, "run_times": {"this_property": ["r²SCAN single point with electric field gradients (44 atoms, 48 k-points): 33 s on 16 vCPUs (AMD EPYC).", "r²SCAN single point (44 atoms, 48 k-points): 57 s on 16 vCPUs (AMD EPYC).", "Together these used 24 vCPU-minutes."]}}